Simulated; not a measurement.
{"formula": "C24H20O10S2", "space_group": "P-1", "property": "effective masses", "method": {"name": "r²SCAN+rVV10 without spin–orbit coupling or phonons, as the bare bands' conductivity masses, averaged over each edge's carriers at 300 K", "program": "The DFT code and BoltzTraP2 26.3.1"}, "notes": ["A carrier's mass is the harmonic mean over directions.", "The distance to the next band is the least at one k-point, among the states within 0.1 eV of the edge.", "A density-of-states mass gives the effective density of states at 300 K, and can lie under the conductivity mass where a band isn't parabolic.", "Values are capped at 50 mₑ. A heavier mass is only rough, and the interpolation's noise can make it far too light.", "Coordinates of k are in the reciprocal axes of the conventional cell.", "The remaining notes are on the crystal's structure and ground state.", "In a crystal of molecules, the gap in r²SCAN+rVV10 was typically 35 to 45% narrower than by G₀W₀ in our tests."], "structure": {"cell": {"a": 7.006, "b": 8.063, "c": 9.944, "alpha": 104.14, "beta": 104.56, "gamma": 90.2}, "sites": [["C", "2i", 0.0067, 0.0531, 0.4528], ["C", "2i", 0.1348, 0.8245, 0.5688], ["C", "2i", 0.1642, 0.0299, 0.3848], ["C", "2i", 0.1995, 0.2983, 0.8026], ["C", "2i", 0.2607, 0.3981, 0.7235], ["C", "2i", 0.2835, 0.8064, 0.5005], ["C", "2i", 0.2988, 0.9103, 0.4085], ["C", "2i", 0.3107, 0.2305, 0.9105], ["C", "2i", 0.337, 0.6799, 0.077], ["C", "2i", 0.3713, 0.5828, 0.1781], ["C", "2i", 0.4537, 0.4518, 0.7345], ["C", "2i", 0.4852, 0.7581, 0.0306], ["H", "2i", 0.0414, 0.2699, 0.7789], ["H", "2i", 0.1252, 0.7459, 0.641], ["H", "2i", 0.1229, 0.7695, 0.9486], ["H", "2i", 0.1452, 0.438, 0.6447], ["H", "2i", 0.2266, 0.1562, 0.9565], ["H", "2i", 0.2372, 0.527, 0.1904], ["H", "2i", 0.3922, 0.7133, 0.518], ["H", "2i", 0.4176, 0.898, 0.3562], ["H", "2i", 0.4743, 0.5313, 0.6649], ["H", "2i", 0.4878, 0.1401, 0.1228], ["O", "2i", -0.0001, 0.1158, 0.1518], ["O", "2i", 0.1499, 0.694, 0.017], ["O", "2i", 0.2248, 0.3315, 0.3429], ["O", "2i", 0.3538, 0.0821, 0.2066], ["O", "2i", 0.4091, 0.8236, 0.9214], ["S", "2i", 0.1874, 0.1523, 0.2629]], "relaxed_in": "r²SCAN+rVV10", "starting_structure": "a measured one from the Crystallography Open Database"}, "values": {"electron_mass_mₑ": 8.2, "electron_masses_by_direction_mₑ": {"at 8° from the normal to the ac plane": 4.1, "at 10° from [10−1]": 9.9, "at 20° from the normal to the bc plane": "over 50"}, "electron_density_of_states_mass_mₑ": 8.0, "effective_density_of_conduction_states_at_300_K_per_cm3": 5.7e+20, "conduction_bottom_at": "near k = (0.17, 0, 0.12)", "distance_to_the_next_conduction_band_eV": 0.02, "hole_mass_mₑ": 36, "hole_masses_by_direction_mₑ": {"along a": 13, "along b": "over 50", "normal to the ab plane": "over 50"}, "hole_density_of_states_mass_mₑ": 15, "effective_density_of_valence_states_at_300_K_per_cm3": 1.4e+21, "valence_top_at": "zone-boundary point k = (0, 0.5, −0.5)", "distance_to_the_next_valence_band_eV": 0.26}, "ground_state": {"method": "r²SCAN+rVV10", "program": "dft", "energy_above_hull_meV_per_atom": 244, "magnetic_order": "none"}, "notes_on_the_results": {"notes": ["Electrons, whose edge lies at a point near k = (0.17, 0, 0.12): 4.09 mₑ at 8° from the normal to the ac plane, 9.86 at 10° from [10−1] and 51 at 20° from the normal to the bc plane, with a harmonic mean of 8.21. Their density-of-states mass, with all bands and valleys, is 7.98 mₑ. At the edge's own wavevector, the next band lies 0.14 eV higher. Among the states within 0.1 eV of the edge, that vertical distance falls to about 0.02 eV.", "Holes, whose edge lies at the zone-boundary point k = (0, 0.5, −0.5): 12.9 mₑ along a, 180 along b and 1000 normal to the ab plane, with a harmonic mean of 35.5. Their density-of-states mass, with all bands and valleys, is 14.7 mₑ. At the edge's own wavevector, the next band lies 0.27 eV lower. Among the states within 0.1 eV of the edge, that vertical distance falls to about 0.26 eV."], "on_the_method": {"known_error": "We have no test on crystals of molecules or on bands as narrow as its electrons' and holes', whose masses depend strongly on the functional, and whose real carriers often hop as small polarons."}}, "run_times": {"this_property": ["r²SCAN+rVV10 single point with band energies, 5 runs (56 atoms, 24 k-points): from 7 s (bands at 1 k-point) to 90 s (bands at 307 k-points) on 16 vCPUs, summing to 3.1 min.", "BoltzTraP2, band interpolation and Boltzmann transport (56 atoms, 7 bands, 328 irreducible k-points): 3 s on 4 vCPUs (AMD EPYC).", "Together these used 49 vCPU-minutes."]}}